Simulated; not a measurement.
{"material": "Bi(0001) on B-ended HfB₂(0001) (aluminium diboride structure)", "family": "metal films on borides", "design": {"metal": "Bi(0001)", "substrate": "HfB2(0001):B"}, "interface": "Bi(0001) on B-ended HfB₂(0001) (aluminium diboride structure)", "metal_structure": "α-arsenic", "model": "A clean film on a clean face, at 0 K. It is strained to a common cell with at least six of its atoms to a layer, and never to a smaller one or a multiple of that, even where the two lattices match, so it usually meets the face at many different sites. The work of adhesion is the work to part them, or twice the metal's surface energy if that is less. The contact angle follows from it by the Young–Dupré equation.", "method": "r²SCAN+rVV10 with PAW at 450 eV, in the DFT code. The learned potential PET-MAD searched for the face's reconstruction and the film's placing, and DFT relaxed the lowest that it found, with the ceramic's lower half held and the film's outer layers rigid. There is no dipole correction. The metal's surface energy is for the film's own strain, by r²SCAN+rVV10, with its own PAW datasets and a smooth cutoff centred on 330 eV. The crystal was strained in the plane as the film is, and its planes' spacing was relaxed. A slab of eight such planes, with one cell in the plane and so no room to reconstruct, was relaxed, and counted from that crystal. With no strain that method gives 0.31 J/m², against 0.31 at 450 eV in the DFT code. Each material's crystal, the ceramic's surface energy and an insulator's band edges were calculated once beforehand, and aren't among this design's timed runs. The crystals and edges are from the DFT code, and a surface energy whose method isn't given above is from the DFT code.", "check_against_measurements": {"summary": "The work of adhesion was compared with published wetting, mostly read at second hand (Samsonov 1973, Passerone 2006 and 2007, and others). Nearly all is of liquid drops, whose works were divided by 0.78, the median ratio of the liquids' measured tensions to the calculated surface energies. On 18 pairs, changes were 1.21 J/m² off, against 1.36 for predicting none. All 18 were calculated to wet fully, though 13 were measured at over 90°, perhaps on oxidised faces. Each value is then twice the metal's surface energy, whatever the substrate. With one disputed pair, Cu on TiB₂, the method is no better than predicting no change. The height is unchecked. Those pairs are all on TiB₂, ZrB₂ and HfB₂, so the other borides are unchecked, as are films of Sb, Bi and compounds.", "properties": {"work of adhesion": {"bar": "missed, with an error in a change of 1.21 J/m² where at most 0.45 was allowed, and 55% of signs right where 80% were needed", "least_change_taken_as_resolved": "1.3 J/m²"}}}, "warnings": ["There is no spin–orbit coupling, which weakens the bonds of metallic bismuth, and lowers the conduction edge of a compound of lead or bismuth."], "caution": "Some of these results are doubtful; see the notes after them.", "work_of_adhesion_J_per_m2": 0.46, "work_to_part_J_per_m2": 1.47, "work_to_part_before_sides_relax_J_per_m2": 2.12, "work_to_part_by_PET_MAD_J_per_m2": 0.55, "given_back_as_sides_relax_J_per_m2": {"film": 0.59, "ceramic": 0.06}, "contact_angle_degrees": 0, "metal_surface_energy_J_per_m2": 0.23, "ceramic_surface_energy_mean_of_both_faces_J_per_m2": 4.41, "first_layer_above_highest_ceramic_atom_angstrom": 2.22, "first_layer_to_nearest_ceramic_atom": {"Bi–Hf": {"least_angstrom": 3.53, "mean_angstrom": 4.05, "film_atoms": 7, "film_atoms_near_the_least": 1, "near_means_within_angstrom": 0.35}, "Bi–B": {"least_angstrom": 2.48, "mean_angstrom": 2.52, "film_atoms": 7, "film_atoms_near_the_least": 7, "near_means_within_angstrom": 0.35}}, "in_the_top_angstrom_of_a_cell_of_the_bare_face": "2 B", "area_angstrom2": 110.5, "film_principal_strains": [-0.0557, -0.0557], "angle_as_laid_between_film_shortest_in_plane_bond_and_face_shortest_repeat_degrees": 5.2, "k_mesh": [3, 3, 1], "crystals": ["Bi is indexed in R-3m, with a = 4.521 Å, c = 12.034 Å, as DFT relaxed it. It started from the Crystallography Open Database's entry 9009658, which PET-MAD relaxed first."], "structure_relaxed_by_PET_MAD": {"cell_angstrom": [[-10.963, 2.713, 0.0], [3.132, -10.851, 0.0], [0.0, 0.0, 32.23]], "elements": ["Hf", "Hf", "Hf", "Hf", "Hf", "Hf", "Hf", "Hf", "Hf", "Hf", "Hf", "Hf", "Hf", "B", "B", "B", "B", "B", "B", "B", "B", "B", "B", "B", "B", "B", "B", "B", "B", "B", "B", "B", "B", "B", "B", "B", "B", "B", "B", "Hf", "Hf", "Hf", "Hf", "Hf", "Hf", "Hf", "Hf", "Hf", "Hf", "Hf", "Hf", "Hf", "B", "B", "B", "B", "B", "B", "B", "B", "B", "B", "B", "B", "B", "B", "B", "B", "B", "B", "B", "B", "B", "B", "B", "B", "B", "B", "Hf", "Hf", "Hf", "Hf", "Hf", "Hf", "Hf", "Hf", "Hf", "Hf", "Hf", "Hf", "Hf", "B", "B", "B", "B", "B", "B", "B", "B", "B", "B", "B", "B", "B", "B", "B", "B", "B", "B", "B", "B", "B", "B", "B", "B", "B", "B", "Bi", "Bi", "Bi", "Bi", "Bi", "Bi", "Bi", "Bi", "Bi", "Bi", "Bi", "Bi", "Bi", "Bi", "Bi", "Bi", "Bi", "Bi", "Bi", "Bi", "Bi", "Bi", "Bi", "Bi", "Bi", "Bi", "Bi", "Bi", "Bi", "Bi", "Bi", "Bi", "Bi", "Bi", "Bi", "Bi", "Bi", "Bi", "Bi", "Bi", "Bi", "Bi"], "positions_angstrom": [[-4.698, -8.138, 5.5], [-6.264, -5.425, 5.5], [-7.831, -2.713, 5.5], [-9.397, 0.0, 5.5], [-1.566, -8.138, 5.5], [-3.132, -5.425, 5.5], [-4.698, -2.713, 5.5], [-6.264, 0.0, 5.5], [1.566, -8.138, 5.5], [0.0, -5.425, 5.5], [-1.566, -2.713, 5.5], [-3.132, 0.0, 5.5], [-7.831, -8.138, 5.5], [-4.698, -6.33, 7.176], [-6.264, -3.617, 7.176], [-7.83, -0.904, 7.176], [-9.396, 1.808, 7.176], [-1.566, -6.33, 7.176], [-3.132, -3.617, 7.176], [-4.698, -0.904, 7.176], [-3.132, -9.042, 7.176], [1.567, -6.33, 7.176], [0.001, -3.617, 7.176], [-1.566, -0.904, 7.176], [0.001, -9.042, 7.176], [-7.83, -6.33, 7.176], [-3.133, -7.233, 7.176], [-4.699, -4.521, 7.176], [-6.265, -1.808, 7.176], [-7.831, 0.905, 7.176], [-0.0, -7.233, 7.176], [-1.567, -4.521, 7.176], [-3.133, -1.808, 7.176], [-4.699, 0.905, 7.176], [-7.831, -4.521, 7.176], [-9.398, -1.808, 7.176], [-0.0, -1.808, 7.176], [1.566, -9.946, 7.176], [-6.265, -7.233, 7.176], [-4.698, -8.138, 8.914], [-6.265, -5.425, 8.914], [-7.831, -2.713, 8.914], [-9.397, -0.0, 8.914], [-1.566, -8.138, 8.914], [-3.132, -5.425, 8.914], [-4.698, -2.713, 8.914], [-6.265, -0.0, 8.914], [1.566, -8.138, 8.914], [0.0, -5.425, 8.914], [-1.566, -2.713, 8.914], [-3.132, -0.0, 8.914], [0.0, 0.0, 8.914], [-4.701, -6.332, 10.657], [-6.265, -3.617, 10.657], [-7.828, -0.905, 10.657], [-9.397, 1.808, 10.661], [-1.565, -6.328, 10.651], [-3.133, -3.615, 10.657], [-4.696, -0.908, 10.654], [-3.133, -9.047, 10.655], [1.572, -6.329, 10.656], [0.001, -3.614, 10.658], [-1.562, -0.906, 10.662], [0.007, -9.045, 10.655], [-7.828, -6.332, 10.66], [-3.134, -7.235, 10.652], [-4.7, -4.519, 10.66], [-6.263, -1.81, 10.667], [-7.828, 0.902, 10.658], [0.006, -7.232, 10.653], [-1.566, -4.518, 10.655], [-3.132, -1.81, 10.658], [-4.696, 0.899, 10.657], [-7.828, -4.518, 10.662], [-9.392, -1.807, 10.661], [0.002, -1.808, 10.653], [1.571, -9.947, 10.652], [-6.264, -7.234, 10.654], [-4.702, -8.147, 12.421], [-6.269, -5.424, 12.424], [-7.827, -2.705, 12.442], [-9.392, 0.008, 12.423], [-1.559, -8.14, 12.379], [-3.14, -5.424, 12.4], [-4.702, -2.711, 12.435], [-6.256, -0.01, 12.429], [1.581, -8.135, 12.418], [0.003, -5.414, 12.403], [-1.569, -2.704, 12.428], [-3.12, -0.007, 12.416], [0.004, 0.0, 12.43], [-4.698, -6.341, 14.066], [-6.263, -3.63, 14.073], [-7.841, -0.888, 14.068], [-9.4, 1.812, 14.102], [-1.565, -6.329, 14.028], [-3.126, -3.622, 14.069], [-4.674, -0.896, 14.069], [-3.12, -9.038, 14.054], [1.553, -6.328, 14.061], [-0.001, -3.605, 14.072], [-1.552, -0.897, 14.112], [0.016, -9.043, 14.053], [-7.826, -6.344, 14.088], [-3.12, -7.236, 14.037], [-4.706, -4.523, 14.088], [-6.257, -1.81, 14.13], [-7.805, 0.895, 14.079], [0.003, -7.225, 14.045], [-1.573, -4.531, 14.052], [-3.146, -1.817, 14.089], [-4.684, 0.896, 14.073], [-7.831, -4.505, 14.106], [-9.391, -1.803, 14.086], [0.008, -1.815, 14.056], [1.564, -9.939, 14.054], [-6.254, -7.224, 14.06], [-9.277, -16.517, 16.166], [-9.917, -9.335, 16.538], [-11.501, -13.34, 16.361], [-16.544, -6.305, 16.538], [-14.125, -9.69, 16.577], [-15.95, -13.615, 16.514], [-7.541, -12.958, 16.406], [-9.396, -14.373, 18.702], [-7.21, -17.664, 18.209], [-11.906, -10.944, 18.222], [-13.631, -14.582, 18.199], [-14.148, -7.17, 18.341], [-16.208, -11.095, 18.28], [-7.628, -10.494, 18.196], [-7.19, -15.305, 21.106], [-7.861, -7.942, 21.106], [-9.651, -11.817, 21.106], [-11.441, -15.692, 21.106], [-12.112, -8.329, 21.106], [-13.902, -12.205, 21.106], [-16.363, -8.717, 21.106], [-9.203, -16.726, 22.719], [-9.875, -9.363, 22.719], [-11.664, -13.238, 22.719], [-16.587, -6.263, 22.719], [-14.126, -9.75, 22.719], [-15.916, -13.626, 22.719], [-7.413, -12.85, 22.719], [-9.427, -14.272, 25.117], [-6.966, -17.759, 25.117], [-11.888, -10.784, 25.117], [-13.678, -14.659, 25.117], [-14.349, -7.296, 25.117], [-16.139, -11.171, 25.117], [-7.637, -10.396, 25.117], [-7.19, -15.305, 26.73], [-7.861, -7.942, 26.73], [-9.651, -11.817, 26.73], [-11.441, -15.692, 26.73], [-12.112, -8.329, 26.73], [-13.902, -12.205, 26.73], [-16.363, -8.717, 26.73]]}, "structure_relaxed_by_DFT": {"cell_angstrom": [[-10.963, 2.713, 0.0], [3.132, -10.851, 0.0], [0.0, 0.0, 32.23]], "elements": ["Hf", "Hf", "Hf", "Hf", "Hf", "Hf", "Hf", "Hf", "Hf", "Hf", "Hf", "Hf", "Hf", "B", "B", "B", "B", "B", "B", "B", "B", "B", "B", "B", "B", "B", "B", "B", "B", "B", "B", "B", "B", "B", "B", "B", "B", "B", "B", "Hf", "Hf", "Hf", "Hf", "Hf", "Hf", "Hf", "Hf", "Hf", "Hf", "Hf", "Hf", "Hf", "B", "B", "B", "B", "B", "B", "B", "B", "B", "B", "B", "B", "B", "B", "B", "B", "B", "B", "B", "B", "B", "B", "B", "B", "B", "B", "Hf", "Hf", "Hf", "Hf", "Hf", "Hf", "Hf", "Hf", "Hf", "Hf", "Hf", "Hf", "Hf", "B", "B", "B", "B", "B", "B", "B", "B", "B", "B", "B", "B", "B", "B", "B", "B", "B", "B", "B", "B", "B", "B", "B", "B", "B", "B", "Bi", "Bi", "Bi", "Bi", "Bi", "Bi", "Bi", "Bi", "Bi", "Bi", "Bi", "Bi", "Bi", "Bi", "Bi", "Bi", "Bi", "Bi", "Bi", "Bi", "Bi", "Bi", "Bi", "Bi", "Bi", "Bi", "Bi", "Bi", "Bi", "Bi", "Bi", "Bi", "Bi", "Bi", "Bi", "Bi", "Bi", "Bi", "Bi", "Bi", "Bi", "Bi"], "positions_angstrom": [[-4.698, -8.138, 5.5], [-6.264, -5.425, 5.5], [-7.831, -2.713, 5.5], [-9.397, 0.0, 5.5], [-1.566, -8.138, 5.5], [-3.132, -5.425, 5.5], [-4.698, -2.713, 5.5], [-6.264, 0.0, 5.5], [1.566, -8.138, 5.5], [0.0, -5.425, 5.5], [-1.566, -2.713, 5.5], [-3.132, 0.0, 5.5], [-7.831, -8.138, 5.5], [-4.698, -6.33, 7.176], [-6.264, -3.617, 7.176], [-7.83, -0.904, 7.176], [-9.396, 1.808, 7.176], [-1.566, -6.33, 7.176], [-3.132, -3.617, 7.176], [-4.698, -0.904, 7.176], [-3.132, -9.042, 7.176], [1.567, -6.33, 7.176], [0.001, -3.617, 7.176], [-1.566, -0.904, 7.176], [0.001, -9.042, 7.176], [-7.83, -6.33, 7.176], [-3.133, -7.233, 7.176], [-4.699, -4.521, 7.176], [-6.265, -1.808, 7.176], [-7.831, 0.905, 7.176], [-0.0, -7.233, 7.176], [-1.567, -4.521, 7.176], [-3.133, -1.808, 7.176], [-4.699, 0.905, 7.176], [-7.831, -4.521, 7.176], [-9.398, -1.808, 7.176], [-0.0, -1.808, 7.176], [1.566, -9.946, 7.176], [-6.265, -7.233, 7.176], [-4.698, -8.138, 8.914], [-6.265, -5.425, 8.914], [-7.831, -2.713, 8.914], [-9.397, 0.0, 8.914], [-1.566, -8.138, 8.914], [-3.132, -5.425, 8.914], [-4.698, -2.713, 8.914], [-6.265, 0.0, 8.914], [1.566, -8.138, 8.914], [0.0, -5.425, 8.914], [-1.566, -2.713, 8.914], [-3.132, 0.0, 8.914], [0.0, 0.0, 8.914], [-4.701, -6.329, 10.646], [-6.264, -3.618, 10.653], [-7.831, -0.906, 10.654], [-9.398, 1.807, 10.66], [-1.566, -6.327, 10.644], [-3.132, -3.617, 10.654], [-4.697, -0.909, 10.646], [-3.134, -9.045, 10.644], [1.569, -6.328, 10.646], [0.001, -3.616, 10.659], [-1.564, -0.906, 10.659], [0.004, -9.044, 10.644], [-7.829, -6.331, 10.655], [-3.135, -7.234, 10.646], [-4.701, -4.52, 10.66], [-6.265, -1.813, 10.66], [-7.831, 0.902, 10.647], [0.003, -7.232, 10.646], [-1.567, -4.52, 10.647], [-3.134, -1.811, 10.655], [-4.698, 0.9, 10.646], [-7.828, -4.52, 10.66], [-9.394, -1.81, 10.656], [0.001, -1.809, 10.648], [1.569, -9.947, 10.647], [-6.264, -7.232, 10.656], [-4.71, -8.148, 12.393], [-6.264, -5.427, 12.42], [-7.829, -2.713, 12.423], [-9.397, -0.001, 12.41], [-1.565, -8.14, 12.353], [-3.144, -5.421, 12.388], [-4.697, -2.715, 12.421], [-6.262, -0.017, 12.39], [1.579, -8.131, 12.39], [0.0, -5.411, 12.392], [-1.564, -2.714, 12.408], [-3.118, -0.009, 12.392], [0.001, -0.002, 12.409], [-4.701, -6.345, 14.069], [-6.263, -3.619, 14.066], [-7.831, -0.899, 14.083], [-9.407, 1.791, 14.079], [-1.569, -6.312, 14.026], [-3.126, -3.62, 14.084], [-4.682, -0.902, 14.067], [-3.143, -9.058, 14.025], [1.557, -6.322, 14.067], [-0.009, -3.601, 14.077], [-1.545, -0.907, 14.078], [0.02, -9.05, 14.026], [-7.832, -6.337, 14.084], [-3.151, -7.23, 14.034], [-4.717, -4.523, 14.096], [-6.253, -1.828, 14.095], [-7.819, 0.889, 14.069], [0.017, -7.22, 14.033], [-1.58, -4.524, 14.066], [-3.131, -1.81, 14.112], [-4.692, 0.881, 14.032], [-7.82, -4.505, 14.097], [-9.397, -1.81, 14.115], [0.0, -1.811, 14.044], [1.573, -9.934, 14.066], [-6.261, -7.237, 14.113], [-9.399, -16.28, 15.881], [-10.214, -8.853, 16.438], [-11.617, -12.959, 16.387], [-16.594, -5.75, 16.436], [-14.278, -9.096, 16.407], [-16.319, -13.325, 16.393], [-7.572, -12.625, 16.434], [-9.434, -14.491, 18.658], [-7.747, -17.169, 18.63], [-12.175, -10.592, 18.181], [-13.978, -14.025, 18.163], [-14.023, -6.509, 18.632], [-16.06, -10.761, 18.186], [-7.806, -9.982, 17.984], [-7.27, -14.978, 21.22], [-7.941, -7.615, 21.22], [-9.731, -11.49, 21.22], [-11.521, -15.365, 21.22], [-12.192, -8.002, 21.22], [-13.982, -11.877, 21.22], [-16.443, -8.39, 21.22], [-9.283, -16.399, 22.832], [-9.955, -9.036, 22.832], [-11.744, -12.911, 22.832], [-16.667, -5.935, 22.832], [-14.206, -9.423, 22.832], [-15.996, -13.298, 22.832], [-7.493, -12.523, 22.832], [-9.507, -13.944, 25.231], [-7.046, -17.432, 25.231], [-11.968, -10.456, 25.231], [-13.758, -14.332, 25.231], [-14.429, -6.969, 25.231], [-16.219, -10.844, 25.231], [-7.717, -10.069, 25.231], [-7.27, -14.978, 26.844], [-7.941, -7.615, 26.844], [-9.731, -11.49, 26.844], [-11.521, -15.365, 26.844], [-12.192, -8.002, 26.844], [-13.982, -11.877, 26.844], [-16.443, -8.39, 26.844]]}, "work_of_adhesion_is_capped": "The calculated work to part is larger than the metal's own work of cohesion, so the work of adhesion is the latter. The work to part is the interface's, and a margin of under about 0.1 J/m² doesn't settle which would break first.", "notes_on_the_results": {"warnings": ["To fit the cell, the film's area is reduced by over 5%. The metal's surface energy is that strained film's. The comparison with measurements used unstrained ones, so it doesn't test this one.", "The work to part, the contact angle and any cap on the work of adhesion are the strained film's too. A thick film or a drop would shed the strain, and its values would need a less strained cell."]}, "run_times": ["search of a film's placings with PET-MAD (159 atoms): 114 s on 16 vCPUs (AMD EPYC).", "r²SCAN+rVV10 relaxation of a slab, 6 runs (42 to 159 atoms): 71 to 4,915 s each on 16 vCPUs (AMD EPYC, Intel Xeon).", "r²SCAN+rVV10 relaxation of a metal's crystal and slab, 2 runs (2 atoms): 14 to 59 s each on 16 vCPUs (AMD EPYC, Intel Xeon)."]}